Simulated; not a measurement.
{"step": "Ir(cod)(Cp)* + H* → Ir(cod)* + CpH*", "abbreviations": {"cod": "1,5-cyclooctadiene, C8H12", "CpH": "cyclopentadiene, C5H6", "Cp": "cyclopentadienyl, C5H5"}, "face": "Ir(111)", "about": "Part of a network of reactions for the thermal atomic layer deposition of Ir on itself. The slab was cut from the crystal at rev-vdW-DF2's lattice (a = 3.859 Å), and is 11.1 Å thick, with its lowest 67% of atoms held. In rev-vdW-DF2's tests of this slab with Cl, CO and an adatom, a finer k-mesh than the energies' moved an energy of adsorption by up to 0.02 eV (1.0%), a wider cell (where the site was the same) by 0.05 eV (2.3%), and more held layers by 0.06 eV (2.9%), where the percentages are of those energies' mean size.", "method": "Plane-wave PAW DFT in our DFT code. rev-vdW-DF2 made the structures and vibrations, from starts that learned potentials proposed, and r²SCAN+rVV10, optB88-vdW and RPBE are single points on those structures. optB88-vdW is close kin to rev-vdW-DF2, so their agreement shows little, and RPBE has no dispersion, so it binds large fragments too weakly. A star marks what is adsorbed. Each fragment is alone in its cell on a clean face, where a film that grows is crowded and rough. Energies are electronic, with no zero-point energy unless they say so. The slab is Ir150, with its lowest 100 atoms held, in a cell of 1.61 nm² by 32.5 Å, with a dipole correction. Its k-mesh is 2×2 shifted for structures and 3×3 shifted for energies, which are extrapolated from a Gaussian smearing of 0.2 eV. Each energy had a search for lower electronic states. rev-vdW-DF2's also tested for a magnet, and the other methods have spin only where it found one. Wavenumbers are with the slab held still, so by the reduced mass the stretch of a bond to one of its atoms is too low, by up to about half where that atom is much the lighter. Reactants and products are each at their lowest found, and apart, from runs that aren't among those timed here. For a metal complex that any cycle doses, a whole silane, H2, O2, O3 and N2O, that is only among the forms in which it lands from the gas. Atoms count as bonded within 1.22 times the sum of their covalent radii plus 0.1 Å, and hollows of different stacking aren't told apart.", "search": "The learned potential PET-MAD began 64 scans, and refined the lowest. Another learned potential climbed from 32 copies of the lowest tops. DFT tried 3 of the lowest paths, and a lower one may exist. Moves between sites and conformers are taken to be faster than the step. One calculator jumped between all these structures, which is the likely cause of any warning on its trajectory's energy.", "known_errors": ["Against 15 barriers of small molecules on Ru, Rh, Ir and NiAl, derived from measurements (three are those of functionals that match molecular beams, one of them RPBE), the mean absolute error was 0.41 eV (46% of the mean size) in rev-vdW-DF2, 0.50 (55%) in r²SCAN+rVV10, 0.35 (39%) in optB88-vdW and 0.16 (18%) in RPBE. On average rev-vdW-DF2 put the 7 from the gas 0.56 eV (77%) too low, the 5 splittings on the surface 0.29 eV (31%) too low and the 3 recombinations 0.28 eV (22%) too high. In rev-vdW-DF2, 29 differences between them of over 0.2 eV (0.87 on average) were 58% off, and 86% had the right sign. So rev-vdW-DF2 missed our pass mark (0.2 eV and 25%, with differences under 50% off and 85% right in sign). RPBE met it. Trends between faces are barely tested. No measured case had a halogen, a precursor or a large ligand, or was on Mo or a silicide.", "In all 26 whole reactions that were checked against tabulated enthalpies (of metal halides, carbonyls and RuO₄), all four methods put the way from the gaseous precursor to the film too far uphill, by a mean 1.6 to 1.9 eV a molecule (47% to 57% of the mean size). Their spread doesn't show this error, and how it's shared among the steps is unknown.", "A random 162 steps were searched again on PET-MAD alone, about three times as hard and from another seed. In rev-vdW-DF2 its top was over 0.1 eV lower (about 14% of a typical barrier) in 24, and that much higher in 11. Only 10 of the lower ones were converged saddles that lead to the products, and those were at most 0.5 eV lower.", "As a test of the program alone, VASP made r²SCAN+rVV10 single points on the same structures for 1099 steps of smaller fragments without spin. Its barriers differed from our DFT code's by a mean 0.004 eV (0.6% of their mean size), and by at most 0.03."], "outcome": "On the lowest proposed path DFT couldn't converge this step's saddle, so the barrier is only an estimate, which may be too high or too low. The top is no stationary point: DFT relaxed it with its reacting coordinates held where PET-MAD's path was highest, and with springs on any other bond within the adsorbate that was about to part. ", "reaction_energy_eV": {"rev-vdW-DF2": -2.54, "r²SCAN+rVV10": -2.71, "optB88-vdW": -2.5, "RPBE": -1.95, "range": "0.76 eV, 31% of their mean size (0.21 eV without RPBE)", "signs": "agree"}, "in_rev-vdW-DF2": {"apart": {"Ir(cod)(Cp)*": "C to 1 Ir", "H*": "H to 1 Ir", "Ir(cod)*": "Ir to 3 Ir", "CpH*": "C to 1 Ir (×4)"}, "at_the_top": {"bonds_to_the_slab_Å": {"C22–Ir(s)": [2.15], "C26–Ir(s)": [2.17], "C28–Ir(s)": [2.33]}, "own_bonds_Å": {"Ir1–C2": 2.25, "Ir1–C4": 2.17, "C2–C4": 1.41, "C4–C6": 1.51, "C6–C9": 1.54, "Ir1–C12": 2.16, "C9–C12": 1.52, "Ir1–C14": 2.11, "C12–C14": 1.44, "C14–C16": 1.51, "C2–C19": 1.51, "C16–C19": 1.54, "Ir1–C24": 2.33, "C22–C24": 1.5, "C24–C26": 1.49, "Ir1–C28": 2.32, "C26–C28": 1.51, "Ir1–C30": 2.25, "C22–C30": 1.49, "C28–C30": 1.46, "Ir1–H32": 1.64}, "bader_charge_e": 0.32, "bader_charges_e": {"Ir1": 0.51, "C2": -0.11, "C4": -0.08, "C6": 0.06, "C9": 0.06, "C12": -0.09, "C14": -0.06, "C16": 0.05, "C19": 0.06, "C22": -0.06, "C24": -0.06, "C26": -0.09, "C28": -0.19, "C30": -0.14}, "work_function_eV": {"clean": 5.75, "with_it": 3.77}, "d_band_centre_of_the_bonded_atoms_when_clean_eV": -2.13, "largest_move_of_a_slab_atom_Å": 0.11, "wavenumbers_cm-1": "91i 21 28 45 62 69 89 114 157 165 177 224 233 273 302 308 314 347 375 402 441 480 498 500 558 562 617 674 684 736 746 774 797 816 830 832 852 861 881 888 892 913 928 935 963 967 972 988 992 993 1005 1009 1036 1062 1077 1143 1160 1174 1193 1204 1210 1216 1226 1232 1282 1289 1299 1305 1320 1323 1352 1366 1405 1424 1430 1441 1468 1474 1987 2909 2912 2955 2959 2969 2971 2992 3002 3005 3008 3027 3034 3039 3046 3085 3085 3096"}}, "notes": ["Ir(cod)(Cp)* is taken as it lands from the gas, with no full bond from its Ir to the slab. A form with one may be much lower, and may be the one in which it lands on another face.", "Whatever has over nine atoms other than H is in a wider cell than the rest. Each energy is taken against its own cell's clean slab."], "run_times": ["a search for a fragment's poses with the learned potential PET-MAD (181 atoms): 1,373 s on 16 vCPUs (AMD EPYC).", "a search for a step's saddles with the learned potential PET-MAD (182 atoms): 10,758 s on 16 vCPUs (AMD EPYC).", "rev-vdW-DF2 search for a saddle and its ends in our DFT code, with the learned potential PET-MAD choosing the steps (182 atoms): 19,339 s on 16 vCPUs (AMD EPYC).", "rev-vdW-DF2 relaxation of a slab in our DFT code (150 atoms): 177 s on 16 vCPUs (AMD EPYC).", "a run of our DFT code that needed more memory, 2 runs (150 to 182 atoms): 257 to 334 s each on 16 vCPUs (AMD EPYC, Intel Xeon).", "rev-vdW-DF2 single point on a slab in our DFT code, with a search for lower electronic states, 2 runs (150 to 182 atoms): 979 to 1,094 s each on 32 vCPUs (AMD EPYC).", "r²SCAN+rVV10 single point on a slab in our DFT code, with a search for lower electronic states, 2 runs (150 to 182 atoms): 771 to 796 s each on 16 vCPUs (AMD EPYC).", "optB88-vdW single point on a slab in our DFT code, with a search for lower electronic states, 2 runs (150 to 182 atoms): 234 to 1,180 s each on 16 vCPUs (AMD EPYC, Intel Xeon).", "RPBE single point on a slab in our DFT code, with a search for lower electronic states, 2 runs (150 to 182 atoms): 158 to 192 s each on 16 vCPUs (AMD EPYC).", "rev-vdW-DF2 single point on a slab in our DFT code, with a search for lower electronic states (150 atoms): 92 s on 16 vCPUs (AMD EPYC).", "searches for saddles and their ends with a learned potential, and not DFT (182 atoms): 43 s on one shared H100.", "rev-vdW-DF2 force constants of an adsorbate by finite differences in our DFT code, 6 runs (182 atoms): 1,787 to 2,916 s each on 16 vCPUs (AMD EPYC, Intel Xeon)."]}